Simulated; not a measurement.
{"formula": "La4BiAsSe2", "space_group": "P2/m", "property": "plasma frequency and Fermi velocity", "method": {"name": "r²SCAN+rVV10", "program": "The DFT code and BoltzTraP2 26.3.1", "known_error": "In our tests on 28 metals, its plasma frequencies missed the measured ones by 13% in the median and were mostly too high, most of all in the magnets Fe and FeSn, at 1.7 and 2.6 times the measured."}, "notes": ["BoltzTraP2 interpolated the bands from 1744 irreducible k-points. The sums over the Fermi surface are at 300 K, without spin–orbit coupling. The plasma frequency is Drude's, unscreened. All electrons are taken to have one mean free path λ, which isn't calculated. Correlations that make electrons heavier are left out."], "structure": {"cell": {"a": 7.605, "b": 4.42, "c": 7.696, "beta": 109.5}, "sites": [["La", "2m", 0.2486, 0, 0.738], ["La", "2n", 0.2578, 0.5, 0.2648], ["Bi", "1a", 0, 0, 0], ["As", "1f", 0, 0.5, 0.5], ["Se", "1e", 0.5, 0.5, 0], ["Se", "1g", 0.5, 0, 0.5]], "relaxed_in": "r²SCAN+rVV10", "starting_structure": "a calculated one from the Alexandria database"}, "values": {"plasma_frequency_eV": 3.38, "rms_fermi_velocity_1e5_m_per_s": 5.63, "resistivity_times_mean_free_path_1e-16_ohm_m2": 25.3, "lowest_plasma_frequency_eV": 3.24, "highest_plasma_frequency_eV": 3.62, "resistivity_times_mean_free_path_along_best_axis_1e-16_ohm_m2": 22.4, "resistivity_times_mean_free_path_along_worst_axis_1e-16_ohm_m2": 27.2}, "ground_state": {"method": "r²SCAN+rVV10", "program": "dft", "energy_above_hull_meV_per_atom": 36, "magnetic_order": "none"}, "notes_on_the_results": {"notes": ["The plasma frequency is 3.62 eV at 9° from a, 3.26 along b and 3.24 at 9° from the normal to the ab plane, with a root mean square of 3.38. On their own k-mesh, these sums have 0.42 states per eV and atom at the Fermi level.", "The resistivity times λ is 22.4 × 10⁻¹⁶ Ω m² at 7° from the normal to the bc plane, 26.9 at 7° from c and 27.2 along b, with a harmonic mean of 25.3."]}, "run_times": {"this_property": ["r²SCAN+rVV10 single point with band energies, 7 runs (8 atoms, 200 k-points): from 15 s (bands at 100 k-points) to 2.0 min (bands at 1,744 k-points) on 16 vCPUs, summing to 4.2 min.", "BoltzTraP2, band interpolation and Boltzmann transport, 4 runs (8 atoms, 4 bands): from 2 s (241 irreducible k-points) to 11 s (1,744 irreducible k-points) on 4 vCPUs (Intel Xeon), summing to 20 s.", "Together these used 69 vCPU-minutes."]}}